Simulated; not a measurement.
{"step": "Al(CH3CH(CH2)CH3)(Cp)* → Al(Cp)* + CH3CH(CH2)CH3*", "abbreviations": {"CH3CH(CH2)CH3": "isobutyl, C4H9", "Cp": "cyclopentadienyl, C5H5"}, "face": "Ni₂Al₃(10-11)", "about": "Part of a network of reactions for the thermal atomic layer deposition of Ni2Al3 on itself. The slab was cut from the crystal at rev-vdW-DF2's lattice (a = 4.023, c = 4.895 Å), and is 8.5 Å thick, with its lowest 56% of atoms held and Al outermost. In rev-vdW-DF2 it had the lowest surface energy of 27 endings of 9 low-index faces that aren't polar, each in its smallest cell, at chemical potentials midway between those of the film's equilibria with its two neighbouring solids. In rev-vdW-DF2's tests of this slab with Cl, CO and an adatom, a finer k-mesh than the energies' moved an energy of adsorption by up to 0.01 eV (0.9%), a wider cell (where the site was the same) by 0.01 eV (0.9%), and more held layers by 0.04 eV (2.9%), where the percentages are of those energies' mean size.", "method": "Plane-wave PAW DFT in our DFT code. rev-vdW-DF2 made the structures and vibrations, from starts that learned potentials proposed, and r²SCAN+rVV10, optB88-vdW and RPBE are single points on those structures. optB88-vdW is close kin to rev-vdW-DF2, so their agreement shows little, and RPBE has no dispersion, so it binds large fragments too weakly. A star marks what is adsorbed. Each fragment is alone in its cell on a clean face, where a film that grows is crowded and rough. Energies are electronic, with no zero-point energy unless they say so. The slab is Al96Ni48, with its lowest 80 atoms held, in a cell of 1.93 nm² by 27.5 Å, with a dipole correction. Its k-mesh is 2×2 shifted for structures and 3×3 for energies, which are extrapolated from a Gaussian smearing of 0.2 eV. Each energy had a search for lower electronic states. rev-vdW-DF2's also tested for a magnet, and the other methods have spin only where it found one. Wavenumbers are with the slab held still, so by the reduced mass the stretch of a bond to one of its atoms is too low, by up to about half where that atom is much the lighter. Reactants and products are each at their lowest found, and apart, from runs that aren't among those timed here. Atoms count as bonded within 1.22 times the sum of their covalent radii plus 0.1 Å, and hollows of different stacking aren't told apart.", "search": "The learned potential PET-MAD began 18 scans and 40 guesses with the bonds half made, and refined the lowest, which it also tried at 24 other places. Another learned potential climbed from 32 copies of the lowest tops. DFT tried 3 of the lowest paths, and a lower one may exist. Moves between sites and conformers are taken to be faster than the step. One calculator jumped between all these structures, which is the likely cause of any warning on its trajectory's energy.", "known_errors": ["Against 15 barriers of small molecules on Ru, Rh, Ir and NiAl, derived from measurements (three are those of functionals that match molecular beams, one of them RPBE), the mean absolute error was 0.41 eV (46% of the mean size) in rev-vdW-DF2, 0.50 (55%) in r²SCAN+rVV10, 0.35 (39%) in optB88-vdW and 0.16 (18%) in RPBE. On average rev-vdW-DF2 put the 7 from the gas 0.56 eV (77%) too low, the 5 splittings on the surface 0.29 eV (31%) too low and the 3 recombinations 0.28 eV (22%) too high. In rev-vdW-DF2, 29 differences between them of over 0.2 eV (0.87 on average) were 58% off, and 86% had the right sign. So rev-vdW-DF2 missed our pass mark (0.2 eV and 25%, with differences under 50% off and 85% right in sign). RPBE met it. Trends between faces are barely tested. No measured case had a halogen, a precursor or a large ligand, or was on Mo or a silicide.", "In all 26 whole reactions that were checked against tabulated enthalpies (of metal halides, carbonyls and RuO₄), all four methods put the way from the gaseous precursor to the film too far uphill, by a mean 1.6 to 1.9 eV a molecule (47% to 57% of the mean size). Their spread doesn't show this error, and how it's shared among the steps is unknown.", "A random 162 steps were searched again on PET-MAD alone, about three times as hard and from another seed. In rev-vdW-DF2 its top was over 0.1 eV lower (about 14% of a typical barrier) in 24, and that much higher in 11. Only 10 of the lower ones were converged saddles that lead to the products, and those were at most 0.5 eV lower.", "As a test of the program alone, VASP made r²SCAN+rVV10 single points on the same structures for 1099 steps of smaller fragments without spin. Its barriers differed from our DFT code's by a mean 0.004 eV (0.6% of their mean size), and by at most 0.03."], "outcome": "The top is a saddle that was converged on DFT's forces, with a negative curvature along its mode. DFT relaxations from its two sides gave the structures before and after it. Those could stop at 0.05 eV/Å, so either may be a shelf and no true minimum.", "top_above_the_reactants_eV": {"rev-vdW-DF2": 0.53, "r²SCAN+rVV10": 0.57, "optB88-vdW": 0.55, "RPBE": 0.43, "range": "0.14 eV, 27% of their mean size (0.04 eV without RPBE)"}, "reaction_energy_eV": {"rev-vdW-DF2": -0.38, "r²SCAN+rVV10": -0.33, "optB88-vdW": -0.37, "RPBE": -1.03, "range": "0.70 eV, 133% of their mean size (0.05 eV without RPBE)", "signs": "agree"}, "rates": {"about": "By transition-state theory, at kT/h over the highest in free energy of the top and the two sides, with no tunnelling, diffusion or count of equivalent paths. Where two fragments meet, a constant is per site, and is to be multiplied by both coverages. The adsorbate's atoms vibrate harmonically on a rigid slab, with imaginary modes and those under 50 cm⁻¹ raised to that, which understates the entropy of what is loosely bound.", "°C": [200, 300, 400], "forward": {"rev-vdW-DF2_zero_point_change_to_the_top_eV": -0.04, "rev-vdW-DF2_prefactor_over_the_top_at_300_°C_per_s": "1.0e+13", "log10_rate_constant_per_s": {"rev-vdW-DF2": [7.7, 8.7, 9.4], "r²SCAN+rVV10": [7.3, 8.3, 9.1], "optB88-vdW": [7.5, 8.5, 9.2], "RPBE": [8.8, 9.6, 10.1], "range": [1.5, 1.3, 1.0], "range_without_RPBE": [0.4, 0.4, 0.3]}}, "backward": {"rev-vdW-DF2_zero_point_change_to_the_top_eV": -0.1, "rev-vdW-DF2_prefactor_over_the_top_at_300_°C_per_s": "1.5e+11", "log10_rate_constant_per_s": {"rev-vdW-DF2": [2.5, 4.0, 5.1], "r²SCAN+rVV10": [2.6, 4.1, 5.2], "optB88-vdW": [2.4, 3.9, 5.0], "RPBE": [-3.3, -0.8, 1.0], "range": [5.9, 4.9, 4.2], "range_without_RPBE": [0.2, 0.2, 0.2]}}}, "in_rev-vdW-DF2": {"apart": {"Al(CH3CH(CH2)CH3)(Cp)*": "Al to 4 Al; C to 1 Al (×3)", "Al(Cp)*": "Al to 4 Al", "CH3CH(CH2)CH3*": "C to 1 Al"}, "along_the_path": {"before": {"eV_against_the_top_on_the_structures_mesh": -0.52, "parting_Al1–C2_Å": 2.36, "bonded": "Al to 4 Al; C to 1 Al (×3)"}, "top": {"eV_against_the_top_on_the_structures_mesh": 0.0, "parting_Al1–C2_Å": 3.7, "bonded": "Al to 4 Al; C to 2 Al; C to 1 Al (×2)"}, "after": {"eV_against_the_top_on_the_structures_mesh": -0.55, "parting_Al1–C2_Å": 4.6, "bonded": "Al to 4 Al; C to 1 Al (×3)"}}, "at_the_top": {"bonds_to_the_slab_Å": {"Al1–Al(s)": [2.59, 2.61, 2.68, 2.83], "C2–Al(s)": [2.2, 2.38], "C17–Al(s)": [2.21], "C19–Al(s)": [2.09]}, "own_bonds_Å": {"C2–C5": 1.54, "C5–C7": 1.53, "C5–C11": 1.53, "Al1–C15": 2.01, "Al1–C17": 2.41, "C15–C17": 1.53, "C17–C19": 1.54, "C19–C21": 1.48, "C15–C23": 1.47, "C21–C23": 1.36}, "bader_charge_e": "not given, as its basins were doubtful", "work_function_eV": {"clean": 3.88, "with_it": 3.69}, "largest_move_of_a_slab_atom_Å": 0.55, "wavenumbers_cm-1": "114i 35 53 61 66 108 148 156 158 197 220 229 241 243 267 280 302 376 382 400 506 531 608 707 714 769 786 805 819 877 889 891 924 925 938 939 975 997 1017 1036 1087 1127 1141 1152 1160 1185 1219 1281 1286 1327 1343 1345 1365 1419 1430 1444 1447 1507 2743 2765 2831 2873 2892 2922 2953 2970 2986 2987 2992 2998 3062 3095", "structure_Å": "Al1 0.00 0.00 1.87; C2 -3.61 0.79 2.02; H3 -2.77 0.18 2.42; H4 -4.43 0.03 2.14; C5 -3.90 1.98 2.94; H6 -4.42 2.76 2.35; C7 -2.61 2.61 3.47; H8 -1.95 2.93 2.64; H9 -2.82 3.49 4.09; H10 -2.04 1.88 4.08; C11 -4.84 1.60 4.09; H12 -5.07 2.47 4.73; H13 -4.38 0.83 4.73; H14 -5.79 1.20 3.71; C15 1.35 -0.29 3.33; H16 0.94 -0.79 4.22; C17 2.07 -1.16 2.29; H18 1.98 -2.24 2.47; C19 3.50 -0.61 2.16; H20 4.23 -1.32 2.60; C21 3.45 0.67 2.91; H22 4.29 1.37 2.96; C23 2.27 0.84 3.56; H24 2.02 1.70 4.18; Al(s) 0.90 1.59 0.00; Al(s) -1.19 -1.58 0.07; Al(s) -2.04 1.12 0.26; Al(s) 1.55 -1.13 0.14; Al(s) -4.67 0.65 0.10; Al(s) 4.30 -0.53 0.23"}}, "notes": ["Whatever has over nine atoms other than H is in a wider cell than the rest. Each energy is taken against its own cell's clean slab."], "run_times": ["a search for a fragment's poses with the learned potential PET-MAD (168 atoms): 2,044 s on 16 vCPUs (AMD EPYC).", "a search for a step's saddles with the learned potential PET-MAD (168 atoms): 2,357 s on 16 vCPUs (AMD EPYC).", "rev-vdW-DF2 search for a saddle and its ends in our DFT code, with the learned potential PET-MAD choosing the steps, 2 runs (168 atoms): 1,975 to 6,261 s each on 16 vCPUs (Intel Xeon).", "rev-vdW-DF2 relaxation of a slab in our DFT code (144 atoms): 128 s on 16 vCPUs (Intel Xeon).", "rev-vdW-DF2 single point on a slab in our DFT code, with a search for lower electronic states, 2 runs (144 atoms): 99 to 707 s each on 16 vCPUs (AMD EPYC, Intel Xeon).", "r²SCAN+rVV10 single point on a slab in our DFT code, with a search for lower electronic states, 2 runs (144 to 168 atoms): 354 to 380 s each on 16 vCPUs (AMD EPYC, Intel Xeon).", "optB88-vdW single point on a slab in our DFT code, with a search for lower electronic states, 2 runs (144 to 168 atoms): 102 to 133 s each on 16 vCPUs (AMD EPYC).", "RPBE single point on a slab in our DFT code, with a search for lower electronic states, 2 runs (144 to 168 atoms): 76 to 117 s each on 16 vCPUs (AMD EPYC, Intel Xeon).", "searches for saddles and their ends with a learned potential, and not DFT (168 atoms): 28 s on one shared H100.", "a run of our DFT code that needed more memory (168 atoms): 288 s on 16 vCPUs (AMD EPYC).", "rev-vdW-DF2 single point on a slab in our DFT code, with a search for lower electronic states (168 atoms): 495 s on 32 vCPUs (AMD EPYC).", "rev-vdW-DF2 force constants of an adsorbate by finite differences in our DFT code, 4 runs (168 atoms): 1,514 to 2,306 s each on 16 vCPUs (AMD EPYC, Intel Xeon)."]}